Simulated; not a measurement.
{"formula": "C11H17NO", "space_group": "C2", "property": "effective masses", "method": {"name": "r²SCAN+rVV10 without spin–orbit coupling or phonons, as the bare bands' conductivity masses, averaged over each edge's carriers at 300 K", "program": "The DFT code and BoltzTraP2 26.3.1"}, "notes": ["A carrier's mass is the harmonic mean over directions.", "The distance to the next band is the least at one k-point, among the states within 0.1 eV of the edge.", "A density-of-states mass gives the effective density of states at 300 K, and can lie under the conductivity mass where a band isn't parabolic.", "Values are capped at 50 mₑ. A heavier mass is only rough, and the interpolation's noise can make it far too light.", "Coordinates of k are in the reciprocal axes of the conventional cell.", "The remaining notes are on the crystal's structure and ground state.", "In a crystal of molecules, the gap in r²SCAN+rVV10 was typically 35 to 45% narrower than by G₀W₀ in our tests."], "structure": {"cell": {"a": 16.202, "b": 5.903, "c": 11.077, "beta": 111.15}, "sites": [["C", "4c", 0.0725, 0, 0.3614], ["C", "4c", 0.0869, 0.6193, 0.4375], ["C", "4c", 0.0936, 0.619, 0.1761], ["C", "4c", 0.117, 0.3113, 0.8587], ["C", "4c", 0.1223, 0.1255, 0.9386], ["C", "4c", 0.1572, 0.3042, 0.7671], ["C", "4c", 0.1625, 0.7409, 0.2893], ["C", "4c", 0.1676, 0.9327, 0.9254], ["C", "4c", 0.2027, 0.111, 0.7532], ["C", "4c", 0.2067, 0.9249, 0.8324], ["C", "4c", 0.2504, 0.6082, 0.343], ["H", "4c", 0.0088, 0.9644, 0.2837], ["H", "4c", 0.0216, 0.5772, 0.3652], ["H", "4c", 0.0328, 0.7185, 0.137], ["H", "4c", 0.0584, 0.0524, 0.4467], ["H", "4c", 0.0773, 0.6753, 0.5255], ["H", "4c", 0.0775, 0.4535, 0.2055], ["H", "4c", 0.0821, 0.4628, 0.8681], ["H", "4c", 0.0918, 0.132, 1.0112], ["H", "4c", 0.1056, 0.1392, 0.3326], ["H", "4c", 0.1187, 0.5911, 0.0983], ["H", "4c", 0.1281, 0.4686, 0.4583], ["H", "4c", 0.1538, 0.4509, 0.7063], ["H", "4c", 0.1742, 0.7882, 0.9886], ["H", "4c", 0.179, 0.9031, 0.2554], ["H", "4c", 0.2082, 0.1999, 0.5701], ["H", "4c", 0.2165, 0.8521, 0.537], ["H", "4c", 0.2419, 0.7747, 0.8219], ["O", "4c", 0.2358, 0.3849, 0.3769], ["N", "4c", 0.1308, 0.8022, 0.395]], "relaxed_in": "r²SCAN+rVV10", "starting_structure": "a measured one from the Crystallography Open Database"}, "values": {"electron_mass_mₑ": 7.3, "electron_masses_by_direction_mₑ": {"along b": 2.6, "at 23° from [101]": 39, "along [10−1]": "over 50"}, "electron_density_of_states_mass_mₑ": 8.4, "effective_density_of_conduction_states_at_300_K_per_cm3": 6.1e+20, "conduction_bottom_at": "Γ", "distance_to_the_next_conduction_band_eV": 0.0, "hole_mass_mₑ": 12, "hole_masses_by_direction_mₑ": {"along b": 8.5, "at 14° from the normal to the bc plane": 11, "at 14° from c": 23}, "hole_density_of_states_mass_mₑ": 7.3, "effective_density_of_valence_states_at_300_K_per_cm3": 5e+20, "valence_top_at": "zone-boundary point k = (0, 0, 0.5)", "distance_to_the_next_valence_band_eV": 0.08}, "ground_state": {"method": "r²SCAN+rVV10", "program": "dft", "energy_above_hull_meV_per_atom": 135, "magnetic_order": "none"}, "notes_on_the_results": {"notes": ["Electrons, whose edge lies at Γ: 2.64 mₑ along b, 38.8 at 23° from [101] and 210 along [10−1], with a harmonic mean of 7.32. Their density-of-states mass, with all bands and valleys, is 8.36 mₑ. At the edge's own wavevector, the next band lies 0.33 eV higher. Among the states within 0.1 eV of the edge, that vertical distance falls to zero.", "The remaining notes are on the crystal's structure and ground state.", "Its volume ends 7% smaller than in the measured structure from which it began. The calculation leaves out thermal and zero-point expansion."], "on_the_method": {"known_error": "We have no test on crystals of molecules or on bands as narrow as its electrons' and holes', whose masses depend strongly on the functional, and whose real carriers often hop as small polarons."}}, "run_times": {"this_property": ["r²SCAN+rVV10 single point with band energies, 5 runs (60 atoms, 24 k-points): from 19 s (bands at 35 k-points) to 60 s (bands at 320 k-points) on 16 vCPUs (AMD EPYC), summing to 3.5 min.", "BoltzTraP2, band interpolation and Boltzmann transport (60 atoms, 6 bands, 276 irreducible k-points): 4 s on 4 vCPUs (AMD EPYC).", "Together these used 55 vCPU-minutes."]}}